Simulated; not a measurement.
{"property": "migration barrier of a dopant or an impurity", "host": "Si", "host_structure": "diamond-cubic", "guest": "Ti", "defect": "interstitial Ti", "charge": 0, "unpaired_electrons": 2, "choice_of_charge": "A rough first look in r²SCAN tried the charges +2, +1 and 0. This one was taken as the lowest of those over part of the gap. It needn't be the stable one at a given Fermi level.", "definition": "The highest point of the lowest path that was found on which the guest can travel without end in at least one direction, counted from the defect's lowest form (a form is a relaxed local minimum), at a fixed charge and spin. As for diffusion in equilibrium, the path needn't pass through that form, though a guest that starts there has to get out of it first. The guest may take a host atom's site while that atom stays beside it (within 3.3 Å for the lowest form, unless the path has a lower one, and about 4.7 Å on the way, or 0.3 Å more in the larger cell). It leaves out the energy to form the defect, and any trapping at others.", "method": "Plane-wave PAW DFT in our DFT code, on the host's r²SCAN lattice, with the supercell fixed and all atoms free. Forms were relaxed from many starts and joined by climbing-image elastic bands, in r²SCAN at 420 eV, in 64 sites with 2×2×2 k-points. The search then went on from its low forms and hops in 216 sites with one mean-value k-point. In all it took 80 relaxations and 30 bands in r²SCAN. r²SCAN's barrier is from single points on the deciding structures, at 520 eV with 2×2×2 k-points. HSE06's adds to each of those the change from r²SCAN to HSE06 in the 64-site cell, where both relaxed the forms and the bands. HSE06 had no search of its own. The number of unpaired electrons was held, and a path on which it changes could be lower. There is no zero-point, thermal, spin–orbit or added dispersion term.", "known_errors": "Against measured barriers of interstitials, r²SCAN missed 13 in covalent semiconductors, mostly silicon, by 0.11 eV on average (at worst 0.75 too low); 5 of H, Li and He in TiO₂, SnO₂ and In₂O₃ by 0.42 eV on average (at worst 1.15 too low); and 10 loosely measured ones, most in nitrides, by 0.43 eV on average (at worst 1.15 too low). HSE06 did about as well. None was of a halogen or in HfO₂, ZrO₂ or Al₂O₃, and a measured barrier can include trapping or be along a harder direction. The search can miss a lower form or path. A second one, with other random starts and twice the effort, moved 3 of 97 barriers by over 0.1 eV. VASP, on the same structures, came within 0.02 eV of 18 r²SCAN barriers of closed-shell defects in hosts with a gap, on average, and 0.11 at worst.", "migration_barrier_eV": {"r2SCAN": 1.86, "HSE06": 1.8}, "r2SCAN_barrier_is_for_travel": "in all three dimensions", "directions": {"about": "These are r²SCAN's as relaxed, and those by extent count from form A. Directions and planes are in the conventional cell, and stand for their equivalents, which together may span more dimensions than one path does. All but the lowest had a lighter search, and so are upper bounds.", "r2SCAN_barriers_by_extent_of_travel_eV": {"in all three dimensions": 1.83}}, "path": {"about": "Structures and energies here are r²SCAN's as relaxed, before the final single points, and energies count from form A. A letter stands for all of a form's copies by symmetry, and a hop may be taken either way. Up to five of the lowest forms are listed, with those on the path. Other atoms than those named may lie well off their sites.", "forms": {"A": {"r2SCAN_energy_eV": 0.0, "is": "Ti between the sites. Nearest to the guest are 4 Si at 2.44 to 2.47 Å and 6 Si at 2.74 to 2.78 Å."}}, "hops": [{"hop": 1, "between": ["A", "A"], "largest_moves": "Ti by 2.4 Å", "r2SCAN_energies_along_it_eV": [0.0, 0.82, 1.83, 1.52, 0.29, 0.0], "is_the_highest": true, "its_moments_or_occupations_change_on_the_way": true}], "a_sequence_of_hops_that_repeats": [1], "at_the_highest_saddle": "Nearest to the guest are 6 Si at 2.41 to 2.51 Å."}, "other_spins_with_energies_over_this_lowest_form": [{"unpaired_electrons": 4, "lowest_form_eV": {"r2SCAN": 0.13, "HSE06": 0.11}, "top_of_its_path_eV": {"r2SCAN": 1.94, "HSE06": 1.86}}, {"unpaired_electrons": 0, "is_a_closed_shell": true, "lowest_form_eV": {"r2SCAN_in_the_smaller_cell": 0.21}, "top_of_its_path_eV": {"r2SCAN_in_the_smaller_cell": 2.05}}], "r2SCAN_as_relaxed_by_sites_in_the_supercell_eV": {"64": 1.86, "216": 1.83, "64, for the larger cell's form and saddle": 1.86}, "structures": {"about": "The cells are the host's r²SCAN ones. The atoms are those within 4.5 Å of the guest, in Å from it, as r²SCAN relaxed them. The saddle needn't lie beside the lowest form.", "space_group": "Fd-3m (227)", "conventional_cell_ang": [[5.444, 0.0, 0.0], [0.0, 5.444, 0.0], [0.0, 0.0, 5.444]], "supercell_ang": [[0.0, -16.332, 0.0], [-16.332, 0.0, 0.0], [0.0, 0.0, -16.332]], "lowest_form": ["Ti 0.00 0.00 0.00", "Si -1.41 -1.40 1.40", "Si -1.43 1.42 -1.42", "Si 1.41 -1.44 -1.42", "Si 1.41 1.42 1.44", "Si 2.74 0.02 -0.02", "Si 0.01 0.01 -2.75", "Si 0.01 2.75 -0.01", "Si 0.00 -2.78 -0.03", "Si 0.00 0.03 2.78", "Si -2.78 0.02 -0.01"], "highest_saddle": ["Ti 0.00 0.00 0.00", "Si -2.17 0.64 -0.82", "Si 2.17 -0.64 0.82", "Si -0.64 2.19 0.82", "Si 0.65 -2.19 -0.82", "Si 0.77 0.79 2.26", "Si -0.77 -0.79 -2.26", "Si -2.01 -2.02 2.01", "Si 2.01 2.02 -2.01", "Si -0.67 -0.67 3.43", "Si 0.67 0.66 -3.43", "Si -3.43 -0.69 0.65", "Si 3.43 0.69 -0.65", "Si 0.69 3.44 -0.65", "Si -0.69 -3.44 0.65"]}, "warnings_in_any_run_including_those_set_aside": {"cutoff_below_recommended": "The cutoff of 420 eV is below the recommended 500 eV.", "changed_orbitals": "An atom's p, d or f electrons moved to other orbitals or atoms between two SCF runs.", "neb_electronic_states": "The barrier may be based on energies from two different electronic states.", "barrier_in_doubt": "Irregular forces or failed SCFs left it unclear whether the highest-energy image is a first-order saddle point.", "neb_end_point": "The last end point has a residual force of 0.0904 eV/Å, so the barrier from this end point is underestimated.", "gap_may_close": "At the first end point and image 4 and the last end point: The band gap may be spurious or overestimated because this calculation uses exact exchange with too few k-points."}, "run_times": ["a first look at one charge, with several r²SCAN relaxations side by side, in our DFT code (65 atoms): 602 s on 16 vCPUs (AMD EPYC).", "a stretch of the search, which is many r²SCAN relaxations and elastic bands, in our DFT code, 5 runs (65 to 217 atoms): 2,895 to 3,994 s each on 16 vCPUs (AMD EPYC).", "r²SCAN single point, in our DFT code, 12 runs (65 atoms): 14 to 49 s each on 16 vCPUs (AMD EPYC).", "r²SCAN single point, at the higher cutoff and on the finer mesh, in our DFT code, 4 runs (217 atoms): 337 to 473 s each on 16 vCPUs (AMD EPYC).", "relaxations in r²SCAN and then in HSE06, in our DFT code, 2 runs (65 atoms): 304 to 355 s each on 16 vCPUs (AMD EPYC).", "elastic bands in r²SCAN and then in HSE06, with their ends' relaxations, in our DFT code, 2 runs (65 atoms): 1,200 to 1,706 s each on 16 vCPUs (AMD EPYC).", "elastic bands in r²SCAN and then in HSE06, with their ends' relaxations, in our DFT code, 2 runs (65 atoms): 1,219 to 1,415 s each on 32 vCPUs (AMD EPYC).", "HSE06 single point, in our DFT code, 2 runs (65 atoms): 199 to 257 s each on 16 vCPUs (AMD EPYC)."]}